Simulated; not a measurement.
{"formula": "Mg5Al2", "space_group": "C2/m", "property": "optical response and colour of a metal", "method": {"name": "r²SCAN", "program": "dft", "known_error": "In our tests on 21 metals, its reflectance near 633 nm missed the measured one by 4 percentage points in the median, but by 19 to 28 in copper, TiN and AuAl₂, and in an earlier test by 38 in VN."}, "notes": ["The spectrum is that of independent particles, without local fields or spin–orbit coupling. The free electrons' damping isn't calculated, but taken as 0.1 eV. The transitions between bands are smeared by 0.1 eV, and their lifetimes, which would smooth peaks and dips, are left out.", "A reflectance is a flat surface's at normal incidence, and the colour is that of its mirror reflection in daylight. They and ε are means over polarisations. The film is free-standing and has that mean ε, and the sunlight is AM1.5G. The sphere is far smaller than the wavelength, and a value for a range is a mean over photon energy.", "The lowest plasmon is taken as the first energy at which ε₁ rises through zero with an ε₂ under 2, or under 5 if that zero is sharp. The strongest peak of energy loss can lie far higher. Over 8 eV ε₁ often grazes zero, so the plasmon can be many eV wide, and another zero could have counted. Its energy hasn't been tested against measurement."], "caution": "The crystal's structure or ground state is in some doubt; see the notes after the results.", "values": {"unscreened_plasma_energy_of_free_electrons_eV": 7.37, "least_unscreened_plasma_energy_over_polarisations_eV": 6.8, "polarisation_of_plasmon_and_onset": "in the direction in which the crystal conducts best", "lowest_plasmon_eV": 12.26, "interband_onset_eV": null, "reflectance_percent": {"450 nm": 88, "550 nm": 88, "633 nm": 87, "650 nm": 87}, "permittivity_at_633_nm": {"ε1": -36, "ε2": 18}, "interband_ε2": {"0.5 eV": 152, "0.75 eV": 80, "1 eV": 58, "1.25 eV": 43, "1.5 eV": 42, "2 eV": 16, "3 eV": 4.2, "5 eV": 0.86}, "plasmonic_quality_−ε1/ε2_at_633_nm": 2.0, "colour_CIELAB": {"L*": 95, "a*": 0, "b*": -1, "C*": 1}, "sunlight_absorbed_by_an_opaque_piece_percent": 13, "daylight_through_a_10_nm_film_percent": 16, "width_of_hyperbolic_range_eV": 0.0, "absorption_of_a_small_sphere_in_water_um2_per_um3": {"400 to 700 nm": 4.7, "700 to 1350 nm": 1.5}, "mean_interband_ε2_from_800_to_2500_nm": 67}, "structure": {"cell": {"a": 9.636, "b": 4.364, "c": 6.871, "beta": 97.9}, "sites": [["Mg", "2a", 0, 0, 0], ["Mg", "4i", 0.1397, 0, 0.4287], ["Mg", "4i", 0.286, 0, 0.8574], ["Al", "4i", 0.4286, 0, 0.2945]], "relaxed_in": "r²SCAN", "starting_structure": "a calculated one from the Alexandria database"}, "ground_state": {"method": "r²SCAN", "program": "dft", "energy_above_hull_meV_per_atom": 39, "magnetic_order": "none"}, "notes_on_the_results": {"notes": ["The free electrons' plasma energy is 7.37 eV (7.9 at 42° from c, 7.4 along b and 6.8 at 34° from a). The plasmon is given for light polarised in the direction in which the crystal conducts best. With the transitions between bands, the lowest plasmon lies at 12.26 eV, where that polarisation's ε₁ rises through zero and ε₂, with the free electrons' part, is 0.05.", "For light polarised in the direction in which the crystal conducts best, the ε₂ of the transitions between bands is already over 1 at 0.3 eV, the lowest energy that is looked at, so no onset is given. But it falls under 1 higher up. Counting only energies below 5 eV, it stays there longest from 4.45 eV, and that stretch lasts up to 19 eV, as far as is looked. A clear window, in which it stays under 1 just above the plasmon, is looked for only where the plasmon lies under 5 eV.", "At 633 nm, depending on the polarisation, the reflectance runs from 84 to 90%, a contrast of 6 points.", "The absorption of a small sphere of it in water has no strong, clear peak between 0.5 and 5 eV, but rises to 131 μm² per μm³ by 5 eV. The sphere's plasmon needs ε₁ near −3.5 and a small ε₂.", "The remaining notes are on the crystal's structure and ground state.", "Another structure of this formula, one built by analogy with a form of Mg₅Ga₂, in space group Ibam, lies 5 meV per atom below the crystal."]}, "run_times": {"this_property": ["r²SCAN single point with independent-particle optics (7 atoms, 480 k-points, 240-point k-mesh for the optics, 72 bands, k·p interpolation between the k-points): 2.3 min on 4 vCPUs (Intel Xeon)."]}}